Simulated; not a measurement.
{"material": "amorphous Si₉₅Zr₅ oxynitride with 40% N", "nominal_atomic_percent": {"N": 25.0, "O": 37.5, "Si": 35.63, "Zr": 1.88}, "how_its_cells_were_made": "The learned potential PET-MAD-S 1.6 cooled 6 melts of about 104 atoms (starting temperature 3800 to 4100 K) at 84 to 90 K/ps, with its pressure corrected to DFT's, to 45% of their starting temperature, and then to 300 K in a few ps. VASP, in r²SCAN+rVV10 without spin, then relaxed each glass's atoms and volume at 0 K. Springs kept the hot anions from pairing. So fast a quench leaves more disorder than a real glass has, and the composition may really crystallise or unmix.", "cell": "Number 6 of 6. One cell's values scatter about the glass's.", "atoms_in_the_cell": {"N": 26, "O": 39, "Si": 37, "Zr": 2}, "structure": {"method": "A learned potential's quench, last relaxed in r²SCAN+rVV10 by our DFT code.", "cubic_cell_side_angstrom": 11.388, "positions_angstrom": {"N": [[0.45, 6.38, 4.94], [2.26, 6.47, 0.28], [11.01, 2.32, 2.84], [8.7, 10.79, 5.59], [9.39, 8.62, 2.29], [0.4, 7.78, 2.12], [4.53, 5.7, 11.04], [0.16, 9.15, 4.18], [6.95, 1.49, 4.65], [1.65, 9.35, 11.36], [0.78, 9.21, 8.81], [11.12, 0.43, 4.85], [10.19, 8.62, 6.88], [3.01, 1.95, 2.4], [4.66, 11.32, 3.13], [2.25, 0.08, 9.44], [4.72, 3.54, 3.98], [8.55, 7.9, 4.86], [5.91, 3.42, 10.1], [10.17, 4.27, 4.72], [10.73, 11.38, 7.58], [7.12, 9.97, 3.57], [3.23, 8.65, 1.64], [3.6, 0.04, 0.5], [4.97, 1.17, 9.65], [7.49, 4.29, 3.15]], "O": [[10.43, 7.47, 11.33], [4.76, 10.55, 5.37], [11.13, 10.92, 2.25], [7.17, 7.12, 2.61], [0.09, 4.59, 2.25], [6.74, 5.92, 9.39], [9.35, 6.68, 9.16], [2.42, 4.81, 6.61], [8.32, 5.59, 7.14], [7.43, 3.7, 5.5], [9.75, 3.13, 0.47], [10.79, 4.97, 10.59], [4.32, 6.37, 2.39], [2.7, 4.87, 9.22], [9.24, 5.93, 1.77], [8.97, 0.58, 3.15], [4.31, 3.31, 7.8], [11.29, 5.51, 7.23], [1.7, 3.57, 4.2], [3.3, 1.59, 5.08], [6.93, 5.22, 0.62], [5.02, 8.5, 3.75], [1.02, 2.82, 0.52], [3.49, 2.75, 11.18], [10.54, 2.57, 9.39], [9.08, 1.85, 6.39], [1.79, 7.33, 7.05], [1.21, 10.01, 6.41], [2.28, 10.77, 4.2], [6.63, 2.14, 7.53], [8.57, 4.19, 9.52], [11.27, 11.32, 10.32], [4.19, 9.76, 10.31], [1.74, 2.67, 8.06], [2.56, 7.6, 3.93], [5.49, 1.75, 1.11], [3.09, 7.49, 9.27], [2.93, 4.38, 1.7], [0.69, 6.74, 9.39]], "Si": [[9.88, 3.66, 10.31], [3.83, 7.8, 2.95], [11.35, 9.78, 7.47], [0.95, 7.61, 3.95], [3.19, 2.8, 3.93], [10.67, 6.48, 10.07], [8.62, 4.13, 4.39], [10.13, 7.26, 1.51], [5.45, 10.04, 3.93], [11.09, 3.22, 1.39], [2.77, 3.88, 7.93], [9.98, 0.49, 6.18], [2.55, 2.94, 1.09], [6.05, 5.07, 10.61], [5.04, 2.26, 11.01], [1.64, 7.78, 8.59], [7.85, 0.04, 4.17], [1.11, 10.32, 10.08], [8.2, 5.58, 8.75], [7.97, 8.39, 3.32], [0.15, 3.78, 3.71], [3.32, 9.76, 0.36], [7.5, 2.14, 6.19], [3.68, 0.12, 4.56], [0.89, 10.51, 4.94], [9.08, 9.16, 5.78], [3.1, 6.13, 10.15], [5.45, 2.51, 8.64], [1.26, 5.93, 6.4], [1.76, 7.96, 0.9], [3.59, 5.71, 1.11], [10.6, 0.76, 3.23], [3.8, 11.39, 10.07], [7.62, 5.65, 2.01], [4.22, 0.88, 1.81], [10.9, 9.36, 2.64], [6.27, 3.16, 4.01]], "Zr": [[9.93, 6.47, 6.23], [0.52, 1.28, 8.88]]}}, "density": {"method": "The volume that VASP's r²SCAN+rVV10 gave after the learned potential's quench.", "known_error": "It was 4% from the measured density (root mean square) in 45 oxide glasses and dense films.", "caution": "Some of these results are doubtful; see the notes after them.", "g_per_cm3": 2.48, "notes_on_the_results": {"caution": ["In this cell, 7.9% of the volume lies over 2.2 Å from any atom, where another cell of this glass has 2%. Such holes can put the density, the conductivity and the dielectric constants far under a dense film's."]}}, "thermal_conductivity": {"method": "Calculated by the harmonic theory of Allen and Feldman, in r²SCAN+rVV10 without spin, by our plane-wave PAW DFT code. That relaxed the cell's atoms again at its volume, to 0.003 eV/Å, and found its force constants by perturbation theory, at 500 eV and Γ. They were interpolated to 4×4×4 wavevectors, with the long-ranged forces of the Born charges. A mode's diffusivity sums its couplings to the others by the heat flux, and we gave that sum's delta function a Gaussian's standard deviation of 1.6 meV, which is four spacings of the lower half of the modes. The modes have Bose–Einstein statistics, and the structure is frozen at every temperature. Anharmonicity, the long free paths of sound waves, any electrons' heat and a film's interfaces are left out.", "known_error": "It usually reads low, and it failed its check on films. For about 55 bulk oxide glasses at room temperature, it gave a median 0.8 of the measured value, and 0.65 to 1.1 for eight in ten. About a quarter of those were measured as diffusivities, which we multiplied by our own heat capacities. For 19 oxide and nitride films the median was 0.8 too, but that range was 0.5 to 1.6, and it predicted the changes between one laboratory's films no better than assuming none. In–Zn and In–Ga–Zn oxides read 0.45 to 0.75, and no oxide of Hf or Zr could be checked. Other temperatures are nearly unchecked, and the cold values can be much lower still, as Si₃N₄'s was at 100 K.", "at_300_k_w_per_m_k": 0.778, "along_x_y_and_z_at_300_k_w_per_m_k": [0.795, 0.852, 0.688], "by_temperature_w_per_m_k": {"100 K": 0.344, "150 K": 0.502, "200 K": 0.62, "250 K": 0.709, "300 K": 0.778, "400 K": 0.876, "500 K": 0.938, "600 K": 0.978}}, "dielectric_response": {"method": "Perturbation theory in r²SCAN+rVV10 by our DFT code, on a shifted 2×2×2 mesh, with the ions' part from the harmonic modes at Γ. One soft mode can dominate that part in a cell.", "known_error": "These weren't themselves checked against measurements. In 356 oxide cells both constants were a median 2% above those of a method in VASP, whose static constant erred by about 25% against measured oxides. That one was 1.6 to 1.8 times too high for five of nine films with much La or Zr, and only 0.4 to 0.6 of the four highest measured constants, those of Nb₂O₅, SrTa₂O₆, LaLuO₃ and a bismuth borate.", "electronic_dielectric_constant": 2.77, "static_dielectric_constant": 5.63, "mean_born_charges_e": {"N": -2.08, "O": -1.75, "Si": 3.08, "Zr": 4.27}}, "run_times": ["r²SCAN+rVV10 relaxation, perturbation theory with a field and Allen–Feldman sums in our DFT code (104 atoms): 480 s on 16 vCPUs (AMD EPYC)."]}